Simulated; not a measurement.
{"formula": "NbRh6Sn", "space_group": "P4/mmm", "property": "Mössbauer parameters", "of": {"nucleus": "119Sn"}, "method": {"name": "r²SCAN", "program": "dft", "known_error": "In our tests its isomer shifts missed 27 measured ones by 0.12 mm/s on average, and its splittings were typically a quarter off, and too large for tin(II)."}, "notes": ["The parameters are for atoms at rest. Velocities are for the γ ray of 23.87 keV. The splitting has the sign of eQVzz, for the excited level's tabulated quadrupole moment Q of −132 mb (Stone, IAEA, INDC(NDS)-0833, 2021).", "The isomer shift is against CaSnO₃ or SnO₂, from the density at the nucleus by a straight line that is fitted to the measured shifts of 27 sites. How well it ranks similar crystals hasn't been tested.", "Spin–orbit coupling is left out, which can move the gradients at and beside Sn. In our tests it moved some heavy elements' by next to nothing, and Bi's in Bi₂Se₃ by over half."], "values": {"sites": {"Sn": {"isomer_shift_mm_per_s": 1.49, "quadrupole_splitting_mm_per_s": -0.2, "Vzz_1e21_V_per_m2": 2.42, "asymmetry": 0, "Vzz_axis": "along c"}}}, "structure": {"cell": {"a": 3.897, "c": 7.786}, "sites": [["Nb", "1a", 0, 0, 0], ["Rh", "1c", 0.5, 0.5, 0], ["Rh", "1d", 0.5, 0.5, 0.5], ["Rh", "4i", 0, 0.5, 0.2423], ["Sn", "1b", 0, 0, 0.5]], "relaxed_in": "r²SCAN", "starting_structure": "a guess, made by putting other elements into another crystal's structure, and relaxing or resizing it with learned potentials"}, "ground_state": {"method": "r²SCAN", "program": "dft", "energy_above_hull_meV_per_atom": 0, "magnetic_order": "none"}, "notes_on_the_results": {"notes": ["By Löwdin's projections, Sn's valence shell holds 1.37 s and 2.65 p electrons, of which the p orbital along the axis of Vzz holds 0.89 electrons, and the two across it 0.88 each on average. These counts move charge from anions to cations, so they compare only between sites with like neighbours, and to about 0.03 electron. In our tests an imbalance of under 0.2 electron followed the gradient poorly. In a few test crystals an s electron was worth about +3.6 mm/s of shift, and a p electron −0.4."]}, "run_times": {"this_property": ["r²SCAN single point with electric field gradients (8 atoms, 3,388 k-points): 17 s on 16 vCPUs (AMD EPYC).", "r²SCAN single point with electric field gradients (8 atoms, 1,536 k-points): 31 s on 4 vCPUs (AMD EPYC).", "r²SCAN single point (8 atoms, 810 k-points): 26 s on 4 vCPUs (AMD EPYC).", "Together these used 8.3 vCPU-minutes."]}}